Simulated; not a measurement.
{"formula": "RhCu2", "space_group": "P-3m1", "property": "plasma frequency and Fermi velocity", "method": {"name": "r²SCAN", "program": "The DFT code and BoltzTraP2 26.3.1", "known_error": "In our tests on 28 metals, its plasma frequencies missed the measured ones by 13% in the median and were mostly too high, most of all in the magnets Fe and FeSn, at 1.7 and 2.6 times the measured."}, "notes": ["BoltzTraP2 interpolated the bands from 5443 irreducible k-points. The sums over the Fermi surface are at 300 K, without spin–orbit coupling. The plasma frequency is Drude's, unscreened. All electrons are taken to have one mean free path λ, which isn't calculated. Correlations that make electrons heavier are left out.", "These are the figures of the magnetic order that is given, and can change much with that order."], "caution": "The crystal's structure or ground state is in some doubt; see the notes after the results.", "structure": {"cell": {"a": 2.617, "c": 6.279}, "sites": [["Rh", "1a", 0, 0, 0], ["Cu", "2d", "1/3", "2/3", 0.3408]], "relaxed_in": "r²SCAN", "starting_structure": "a calculated one from the Alexandria database"}, "values": {"plasma_frequency_eV": 6.27, "rms_fermi_velocity_1e5_m_per_s": 6.04, "resistivity_times_mean_free_path_1e-16_ohm_m2": 8.75, "lowest_plasma_frequency_eV": 5.3, "highest_plasma_frequency_eV": 6.7, "resistivity_times_mean_free_path_along_best_axis_1e-16_ohm_m2": 7.73, "resistivity_times_mean_free_path_along_worst_axis_1e-16_ohm_m2": 11.9}, "ground_state": {"method": "r²SCAN", "program": "dft", "energy_above_hull_meV_per_atom": 34, "magnetic_order": "antiferromagnetic", "kind_of_order_is_decided_in_this_method": false}, "notes_on_the_results": {"notes": ["The plasma frequency is 6.70 eV in the ab plane and 5.30 along c, with a root mean square of 6.27. On their own k-mesh, these sums have 0.51 states per eV and atom at the Fermi level.", "The resistivity times λ is 7.73 × 10⁻¹⁶ Ω m² in the ab plane and 11.9 along c, with a harmonic mean of 8.75.", "The remaining notes are on the crystal's structure and ground state.", "The magnetic order is undecided, since the lowest states are too close to rank with confidence. DFT often gives a metal weak moments that the real one lacks, so this one's may not be real."]}, "run_times": {"this_property": ["r²SCAN single point with band energies, 22 runs (6 atoms, 3,528 k-points, spin-polarised): from 20 s to 31 s (both of those: bands at 320 k-points) on 16 vCPUs (AMD EPYC), summing to 10 min.", "BoltzTraP2, band interpolation and Boltzmann transport, 4 runs (6 atoms, 18 bands): from 32 s (101 irreducible k-points) to 71 s (2,148 irreducible k-points) on 4 vCPUs (AMD EPYC), summing to 3.0 min.", "BoltzTraP2, band interpolation and Boltzmann transport (6 atoms, 18 bands, 5,443 irreducible k-points): 2.5 min on 32 vCPUs (AMD EPYC).", "Together these used 4.2 vCPU-hours."]}}